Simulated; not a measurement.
{"formula": "AuSn4", "space_group": "Ccce", "property": "plasma frequency and Fermi velocity", "method": {"name": "r²SCAN", "program": "The DFT code and BoltzTraP2 26.3.1", "known_error": "In our tests on 28 metals, its plasma frequencies missed the measured ones by 13% in the median and were mostly too high, most of all in the magnets Fe and FeSn, at 1.7 and 2.6 times the measured."}, "notes": ["BoltzTraP2 interpolated the bands from 959 irreducible k-points. The sums over the Fermi surface are at 300 K, without spin–orbit coupling. The plasma frequency is Drude's, unscreened. All electrons are taken to have one mean free path λ, which isn't calculated. Correlations that make electrons heavier are left out.", "The remaining notes are on the crystal's structure and ground state.", "r²SCAN puts grey tin, the reference for Sn, about 0.1 eV per atom too far below white tin, the metal (against the real difference in Mehl et al., arXiv:2010.07168). So a metal's formation energy can be about 0.1 eV too high for each Sn atom, as our fit to measured intermetallics also finds, with a wide scatter. That changes its energy above the hull only where elemental Sn is a competing phase."], "values": {"plasma_frequency_eV": 5.35, "rms_fermi_velocity_1e5_m_per_s": 7.96, "resistivity_times_mean_free_path_1e-16_ohm_m2": 15.0, "lowest_plasma_frequency_eV": 5.22, "highest_plasma_frequency_eV": 5.55, "resistivity_times_mean_free_path_along_best_axis_1e-16_ohm_m2": 13.5, "resistivity_times_mean_free_path_along_worst_axis_1e-16_ohm_m2": 16.1}, "structure": {"origin_choice": 2, "cell": {"a": 6.574, "b": 11.859, "c": 6.538}, "sites": [["Au", "4a", 0, 0.25, 0.25], ["Sn", "16i", 0.1649, 0.1194, 0.5851]], "relaxed_in": "r²SCAN", "starting_structure": "a measured one from the Crystallography Open Database"}, "ground_state": {"method": "r²SCAN", "program": "dft", "energy_above_hull_meV_per_atom": 80, "magnetic_order": "none"}, "notes_on_the_results": {"notes": ["The plasma frequency is 5.55 eV along a, 5.29 along c and 5.22 along b, with a root mean square of 5.35.", "The resistivity times λ is 13.5 × 10⁻¹⁶ Ω m² along a, 15.8 along b and 16.1 along c, with a harmonic mean of 15.0.", "The remaining notes are on the crystal's structure and ground state.", "The crystal's relaxation began in space group Aea2 with 10 atoms in the primitive cell, and ended within 0.03 Å of the higher symmetry of space group Ccce."]}, "run_times": {"this_property": ["r²SCAN single point with band energies, 7 runs (10 atoms, 180 k-points): from 7 s (bands at 60 k-points) to 82 s (bands at 959 k-points) on 16 vCPUs, summing to 3.1 min.", "BoltzTraP2, band interpolation and Boltzmann transport, 4 runs (10 atoms): from 10 s (6 bands, 60 irreducible k-points) to 16 s (7 bands, 959 irreducible k-points) on 4 vCPUs (AMD EPYC), summing to 50 s.", "Together these used 54 vCPU-minutes."]}}